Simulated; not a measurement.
{"formula": "Sr2Nb2O7", "space_group": "Cmc2_1", "property": "vacancy", "of": {"defect": "O vacancy", "site": ["O", "4a", 0, 0.3001, 0.2056], "charge": 0}, "method": {"name": "r²SCAN supercell, relaxed in a fixed cell", "program": "dft", "known_error": "In 25 pure metals the vacancy's energy was 0.3 eV from the measured one on average and up to 1.1 eV off, and O's in twelve oxides 0.8 eV and up to 1.9; no alloy or metallic compound was checked, and of magnetic compounds only two oxides, whose O vacancies were 0.3 and 0.9 eV too high."}, "notes": ["It is in a supercell of 132 atoms that repeats every 11.5 Å.", "In the compound the chemical potential of O is at most its element's, and wherever it is lower, the vacancy costs less by as much.", "Only the neutral defect was calculated, though in a crystal with a gap a charged one may cost less.", "An element's sites are numbered in the order in which the structure lists them.", "The remaining notes are on the crystal's structure and ground state.", "In a wide-gap oxide of Ti, V, Nb, Ta, Mo or W, the gap in r²SCAN is typically 0 to 15% below the measured edge of absorption, by our tests."], "structure": {"cell": {"a": 3.961, "b": 26.88, "c": 5.736}, "sites": [["Sr", "4a", 0, 0.0515, 0], ["Sr", "4a", 0, 0.2078, 0.4339], ["Nb", "4a", 0, 0.3383, 0.4677], ["Nb", "4a", 0, 0.4419, 0.9989], ["O", "4a", 0, 0.0486, 0.5265], ["O", "4a", 0, 0.1508, 0.0029], ["O", "4a", 0, 0.2855, 0.6798], ["O", "4a", 0, 0.3001, 0.2056], ["O", "4a", 0, 0.3895, 0.7947], ["O", "4a", 0, 0.4073, 0.3027], ["O", "4a", 0, 0.4924, 0.752]], "relaxed_in": "r²SCAN", "starting_structure": "a measured one from the Crystallography Open Database"}, "values": {"formation_energy_with_its_atom_put_in_its_element_eV": 5.82, "the_same_with_no_atom_moved_eV": 6.79, "element_as": "O₂ molecules", "change_of_net_moment_muB": null}, "ground_state": {"method": "r²SCAN", "program": "dft", "energy_above_hull_meV_per_atom": 0, "magnetic_order": "none"}, "notes_on_the_results": {"notes": ["Of the sites that DFT relaxed, the cheapest is O4.", "Relaxing moves the nearest atom, Nb, by 0.53 Å outwards. The distances that shorten by 0.4 Å or more, to under 3.6 Å, are 1 Nb–O from 2.33 to 1.85 Å and 2 O–Sr from 3.38 to 2.97 Å.", "It has a moment of 0.74 μB. This cell's electrons don't divide between the spins in whole numbers, as a lone defect's would, so its moment is unsure. The crystal's gap in r²SCAN is 3.21 eV, and the vacancy leaves 2.0 electrons in levels about 0.1 eV under the conduction band. In so small a cell, the vacancy's energy can lie 0.5 eV from a lone one's.", "A learned potential (PET-OMat) gave DFT its first guesses, and found no other low minimum by pushing the atoms around this vacancy. Also relaxed: O5 from its first guess, 0.11 eV higher (its largest move is Nb's 0.40 Å, its shortest new contact is Nb–O at 1.87 Å and its highest filled level lies about 3.2 eV above the valence band); O6 from its first guess, 0.12 eV higher (its largest move is O's 2.13 Å, its shortest new contact is Nb–O at 1.88 Å and its highest filled level lies about 3.1 eV above the valence band); O2, 0.24 eV higher (its largest move is Sr's 0.14 Å and its highest filled level lies about 2.8 eV above the valence band); O3, 0.28 eV higher; O7, 0.30 eV higher; O1, 0.33 eV higher; O5 from the undistorted crystal, 0.63 eV higher; O4 from the undistorted crystal, 0.64 eV higher; O6 from the undistorted crystal, 0.71 eV higher."]}, "run_times": {"this_property": ["The learned potential PET-OMat, relaxations of a supercell with a vacancy (131 atoms, 7 defect positions): 4.8 min on 16 vCPUs (Intel Xeon).", "r²SCAN relaxation in a fixed cell, 19 runs (6 k-points): from 12 min (132 atoms, 7 steps) to 47 min (131 atoms, 24 steps) on 16 vCPUs (AMD EPYC), summing to 6.3 h.", "r²SCAN single point, 39 runs (131 atoms): from 79 s (6 k-points) to 16 min (15 k-points, spin-polarised) on 16 vCPUs, summing to 5.0 h.", "r²SCAN single point, 2 runs (22 atoms): 14 s (36 k-points) and 21 s (90 k-points) on 4 vCPUs (AMD EPYC).", "r²SCAN single point (131 atoms, 15 k-points, spin-polarised): 43 min on 32 vCPUs (Intel Xeon).", "r²SCAN single point, with its SCF unconverged (131 atoms, 15 k-points, spin-polarised): 57 min on 16 vCPUs (AMD EPYC).", "Together these used 219 vCPU-hours.", "Its runs, timed or not, include those on the perfect crystal, but not any shared ones behind its element's energy."]}}